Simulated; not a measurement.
{"formula": "AlGeS", "space_group": "R-3m", "property": "electric field gradients and quadrupole couplings", "method": {"name": "r²SCAN+rVV10", "program": "dft", "known_error": "In our tests on 74 crystals, 83 quadrupole couplings of various elements lay typically 10% from the measured ones, and within 25% four times in five, though small ones can be far off."}, "notes": ["The gradients are for atoms at rest. Vzz is the tensor's principal value of largest size. A coupling is the size of eQVzz/h, for the isotope's tabulated quadrupole moment Q (Stone, IAEA, INDC(NDS)-0833, 2021)."], "caution": "The crystal's structure or ground state is in some doubt; see the notes after the results.", "values": {"sites": {"Al": {"Vzz_1e21_V_per_m2": -2.72, "asymmetry": 0.0, "Vzz_axis": "along c (towards a neighbouring Ge)", "isotope": "27Al", "quadrupole_coupling_size_MHz": 9.63, "highest_NQR_line_MHz": 2.89}, "Ge": {"Vzz_1e21_V_per_m2": -1.93, "asymmetry": 0.0, "isotope": "73Ge", "quadrupole_coupling_size_MHz": 9.13, "highest_NQR_line_MHz": 1.52}, "S": {"Vzz_1e21_V_per_m2": -8.23, "asymmetry": 0.0, "isotope": "33S", "quadrupole_coupling_size_MHz": 13.8, "highest_NQR_line_MHz": 6.91}}}, "structure": {"cell": {"a": 3.754, "c": 32.632}, "sites": [["Al", "6c", 0, 0, 0.2442], ["Ge", "6c", 0, 0, 0.3188], ["S", "6c", 0, 0, 0.1177]], "relaxed_in": "r²SCAN+rVV10", "starting_structure": "a calculated one from the Alexandria database"}, "ground_state": {"method": "r²SCAN+rVV10", "program": "dft", "energy_above_hull_meV_per_atom": 66, "magnetic_order": "none"}, "notes_on_the_results": {"notes": ["By Löwdin's projections, Al's p orbital along the axis of Vzz holds 0.64 electrons, and the two across it 0.47 each on average. These counts move charge from anions to cations, so they compare only between sites with like neighbours, and to about 0.03 electron. In our tests an imbalance of under 0.2 electron followed the gradient poorly.", "The remaining notes are on the crystal's structure and ground state.", "At its size, the gap in r²SCAN+rVV10 is typically 20 to 40% too narrow, by our tests, and can be under half the real one."]}, "run_times": {"this_property": ["r²SCAN+rVV10 single point with electric field gradients (6 atoms, 432 k-points): 8 s on 4 vCPUs (AMD EPYC).", "r²SCAN+rVV10 single point (6 atoms, 432 k-points): 10 s on 4 vCPUs (AMD EPYC).", "Together these used 72 vCPU-seconds."]}}